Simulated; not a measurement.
{"formula": "C24H30Ho2O18P6", "space_group": "P-1", "property": "orbital make-up of the electronic states", "method": {"name": "r²SCAN+rVV10, with Löwdin's projections of the states", "program": "our DFT code", "known_error": "In our tests on 61 crystals, our DFT code and VASP agreed within 0.05 eV on a centre and 1 point on a share nine times in ten, but another choice of orbitals often changes a share by 10 to 60% of itself, and typically moves a centre by 0.1 eV, or by 0.3 for an early metal's d and 0.7 for a metal's p."}, "notes": ["Our DFT code projects the states on free atoms' orbitals, made orthogonal by Löwdin's method, and our own script averages over energy, so counts and shares are approximate.", "A shell's centre is the mean energy of the middle 80% of its filled states, over all its element's atoms, and its marks are the means around their 10% and 90% points. Its count includes its share of the bonds, so a formally empty shell has one too.", "What a shell has below the lowest energy that is counted, as in the 2s bands of N, O and F, is left out, so its count can be short.", "Energies are from the valence-band top, and states are counted down to −12 eV. A shell may have gaps between its marks, so its centre is a mean and needn't be a level. Weight in a distant band can pull a mark far out, and the centre too.", "The shares of the highest filled and the lowest empty state are means over any states that are degenerate with them. Those within 0.3 eV can differ, since a flatter band nearby can outweigh that state.", "The rest of the states lies in shells that aren't named, such as most elements' outer s, or in no orbital, as between the atoms. Most metals' empty p shells aren't projected on, so their neighbours' counts and shares take in part of that weight.", "The d shell of Ho is wide enough to take in part of the neighbours' states, so its weight in the filled states can be too high.", "The remaining notes are on the crystal's structure and ground state.", "Ho is calculated as trivalent, with its 4f electrons held in the core, so their moment and levels are left out. Its PAW file is pslibrary's, regenerated with an added f projector that was set by agreement with VASP.", "The gap in r²SCAN+rVV10 is usually too narrow, but the 4f levels that are left out, above all Pr's and Tb's, can really lie inside a wide gap, and make the real one narrower still."], "structure": {"cell": {"a": 8.88, "b": 9.276, "c": 12.012, "alpha": 67.93, "beta": 70.11, "gamma": 65.03}, "sites": [["Ho", "2i", 0.1601, 0.1994, 0.0061], ["H", "2i", 0.0364, 0.7506, 0.4955], ["H", "2i", 0.1015, 0.9355, 0.781], ["H", "2i", 0.0885, 0.8644, 0.6084], ["H", "2i", 0.1269, 0.3937, 0.316], ["H", "2i", 0.1696, 0.5385, 0.6972], ["H", "2i", 0.1821, 0.0794, 0.4355], ["H", "2i", 0.2465, 0.7406, 0.3051], ["H", "2i", 0.2926, 0.592, 0.2285], ["H", "2i", 0.3042, 0.2518, 0.6014], ["H", "2i", 0.3306, 0.8383, 0.9969], ["H", "2i", 0.3833, 0.4271, 0.7068], ["H", "2i", 0.3693, 0.956, 0.7034], ["H", "2i", 0.4153, 0.6584, 0.8953], ["H", "2i", 0.3983, 0.47, 0.4334], ["H", "2i", 0.42, 0.1842, 0.3158], ["C", "2i", 0.0195, 0.6405, 0.4979], ["C", "2i", 0.0718, 0.4407, 0.3966], ["C", "2i", 0.0929, 0.5831, 0.3932], ["C", "2i", 0.1899, 0.6753, 0.2804], ["C", "2i", 0.2214, 0.8369, 0.561], ["C", "2i", 0.2844, 0.5485, 0.704], ["C", "2i", 0.2736, 0.9585, 0.4646], ["C", "2i", 0.3387, 0.6806, 0.5989], ["C", "2i", 0.4379, 0.2268, 0.5567], ["C", "2i", 0.4442, 0.9289, 0.4051], ["C", "2i", 0.5008, 0.9381, 0.698], ["C", "2i", 0.5092, 0.6509, 0.5387], ["P", "2i", 0.056, 0.8292, 0.1767], ["P", "2i", 0.2397, 0.5809, 0.8518], ["P", "2i", 0.4871, 0.0647, 0.1548], ["O", "2i", 0.0171, 0.2557, 0.8662], ["O", "2i", 0.0891, 0.0547, 0.7444], ["O", "2i", 0.0993, 0.7474, 0.8596], ["O", "2i", 0.157, 0.9326, 0.0729], ["O", "2i", 0.1911, 0.4386, 0.9494], ["O", "2i", 0.3029, 0.1143, 0.1522], ["O", "2i", 0.3959, 0.0951, 0.8781], ["O", "2i", 0.4137, 0.5796, 0.8586], ["O", "2i", 0.4405, 0.7915, 0.9403]], "relaxed_in": "r²SCAN+rVV10", "starting_structure": "a measured one from the Crystallography Open Database"}, "values": {"filled_shells": {"Ho 5d": {"electrons_per_atom": 1.1, "centre_eV": -4.38, "lower_mark_eV": -7.5, "upper_mark_eV": -2.2}, "H 1s": {"electrons_per_atom": 0.6, "centre_eV": -5.74, "lower_mark_eV": -9.9, "upper_mark_eV": -2.7}, "C 2p": {"electrons_per_atom": 3.0, "centre_eV": -4.47, "lower_mark_eV": -8.8, "upper_mark_eV": -0.8}, "P 3p": {"electrons_per_atom": 1.3, "centre_eV": -6.03, "lower_mark_eV": -9.0, "upper_mark_eV": -3.5}, "O 2p": {"electrons_per_atom": 5.0, "centre_eV": -3.82, "lower_mark_eV": -7.8, "upper_mark_eV": -1.8}}, "shares_within_0.3_eV_of_the_valence_band_top_percent": {"C 2p": 86, "O 2p": 6, "H 1s": 3, "P 3p": 2, "the rest": 3}, "shares_within_0.3_eV_of_the_conduction_band_bottom_percent": {"C 2p": 85, "H 1s": 4, "P 3p": 1, "O 2p": 1, "the rest": 9}, "shares_of_the_highest_filled_state_percent": {"C 2p": 86, "O 2p": 6, "H 1s": 3, "P 3p": 2, "the rest": 3}, "shares_of_the_lowest_empty_state_percent": {"C 2p": 82, "H 1s": 5, "P 3p": 1, "O 2p": 1, "the rest": 10}}, "ground_state": {"method": "r²SCAN+rVV10", "program": "our DFT code", "energy_above_hull_meV_per_atom": 85, "magnetic_order_without_4f_moments": "none"}, "run_times": {"this_property": ["Our DFT code, r²SCAN+rVV10 single point with density of states (80 atoms, 36 k-points, 245-point k-mesh for the density of states): 5.9 min on 16 vCPUs (AMD EPYC)."]}}